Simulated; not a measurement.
{"molecule": "IrMe2", "what": "How dimethyliridium ionises, takes up an electron and breaks into ions, in the gas", "formula": "C2H6Ir", "ligands": {"Me": "methyl"}, "about": "Each species is calculated as one molecule in vacuum, in its lowest form found. Molecules are chosen to fill series, and some have never been made.", "series": ["The ions of MMe2, in the gas", "The ions of IrMeX, in the gas", "The ions of IrX2, in the gas", "The ions of IrMeₙ, in the gas", "The ions of IrMe₂₋ₙFₙ, in the gas", "The ions of IrMe₂₋ₙClₙ, in the gas", "Ions by the loss of Me from MMe2, in the gas", "Ions by the loss of Me from IrMeX, in the gas", "Ions by the loss of X from IrMeX, in the gas", "Ions by the loss of X from IrX2, in the gas", "Ions by the loss of Me from IrMeₙ, in the gas"], "method": {"program": "PySCF 2.15.1, with density fitting. Our own code converges most of its orbitals, by direct minimisation, moves the atoms, and does some of its sums in a faster order.", "structures": "Relaxed in ωB97X-D3(BJ) and def2-TZVP (def2-SVP on C and H past 12 atoms), with core potentials beyond Kr, and with diffuse s and p functions for an anion. Differences of its forces gave the harmonic vibrations. Hirshfeld's charges and spins rest on spherical, spin-restricted Hartree–Fock atoms in their ground configurations, with fractional fillings.", "search": "A neutral's shapes, conformers and spins were searched with the learned potential OrbMol-v2, and then with DFT. Each ion was relaxed in its likely spins, first in def2-SVP, from the neutral's structure, from forms that the potential proposed and, with up to 8 atoms, from stretched and bent ones. It's the lowest form that any start reached, even if its bonds changed. Other isomers weren't searched for, and may lie lower.", "energies": "Differences of single points on those structures, with all electrons and scalar relativity (X2C), in x2c-TZVPPall with diffuse s, p and d functions (on H, x2c-TZVPall with a diffuse s). Each electronic state is the lowest found in ωB97X-D3(BJ), and the other methods start from it. Open shells are unrestricted, and so is a singlet where that was found to lower it. The main method is ωB97M-V, whose VV10 term is added after convergence, and B2GP-PLYP is a double hybrid. Each species has the spin that is lowest in ωB97M-V, unless all three other functionals put another lower. PBE0, and r²SCAN more so, tend to spread a hole or an extra electron too widely, which makes such ions too stable. An anion counts only if it holds its electron, in ωB97M-V and at its own structure, since the energy of one that doesn't depends on the basis.", "CCSD(T)": "On BHandHLYP's determinant of the same state, in x2c-QZVPPall with diffuse s to f functions (on H, x2c-TZVPPall with diffuse s and p). The empty orbitals are cut to the natural ones with fillings over about 10⁻⁴, and MP2 adds the rest. The valence is correlated, with the outer core of groups 1 to 12 and the filled d shell of groups 13 and 14. It isn't extrapolated to a complete basis.", "shared_terms": "Every method's value includes the same spin–orbit shift, from two-component X2C with Boettger's screening, in a split-valence basis, with 30% exact and 70% non-collinear Slater exchange, whose spin part is scaled where a transition metal's spin would otherwise change. In tests that scaling itself lowered a state by up to 0.14 eV (2% of an ionisation energy), and which states had it isn't recorded. The shift can also miss much of a degenerate level's lowering, which matters most in small radicals of heavy metals. Adiabatic values and thresholds are for 0 K, with the same unscaled zero-point energies. Vertical ones have none. An affinity is positive where the anion lies below the neutral.", "neutrals_whose_search_was_refined_in_PBE0-D3(BJ)_in_dft": ["CH3"]}, "checks_against_measurements": ["On 24 measured vertical ionisation energies of transition metals' compounds (d⁰ and d¹⁰ halides and oxides, metallocenes and two carbonyls), ωB97M-V is off by a mean of 0.22 eV (2.3%), which passes the limit of 5% that was set beforehand, as do its trends. It had no case like this one, so this counts as unchecked.", "On 23 measured adiabatic ionisation energies of transition metals' compounds (small oxides, carbonyls, Cp compounds and three monofluorides), ωB97M-V is off by a mean of 0.22 eV (2.9%), which passes the limit of 5% that was set beforehand, as do its trends. It had no case like this one, so this counts as unchecked.", "On 36 measured adiabatic electron affinities of transition metals' compounds (mostly oxides and carbonyls, with only two halides), ωB97M-V is off by a mean of 0.20 eV (9.8%), which passes the limit of 12% that was set beforehand, as do its trends. It had no case like this one, so this counts as unchecked.", "On 14 measured vertical detachment energies (two thirds of them of metal halides' closed-shell anions), ωB97M-V is off by a mean of 0.13 eV (2.7%), but that is too few to judge. It gave no value for 1 more. Its mean signed error is -2.0%, and its largest is 0.22 eV. Its differences between related molecules are 17% off, and 5 of the 5 that are clearly not zero have the right sign. The other methods' mean errors are PBE0-D3(BJ) 11.1% on 14, r²SCAN-D4 15.0% on 14, B2GP-PLYP-D3(BJ) 5.4% on 14, CCSD(T) 1.2% on 14.", "On 16 measured thresholds of dissociative ionisation (of halomethanes, three hydrides and three carbonyls), ωB97M-V is off by a mean of 0.25 eV (2.1%), which passes the limit of 3% that was set beforehand, as do its trends. It had no case like this one, so this counts as unchecked.", "Vertical affinities and the other thresholds have no check of their own."], "check_of_the_search": "120 of these molecules, of up to 25 atoms, were drawn at random and calculated again from other starts, with twice the search. Of 63 main-group ones, 59 kept their ionisation energies and adiabatic affinity within 0.05 eV (about 0.5% of an ionisation energy), and in 1 a value changed by over 0.2 eV or only one search found the ion. Of 57 with a transition metal, 54 kept their ionisation energies and adiabatic affinity within 0.05 eV (about 0.5% of an ionisation energy), and in none a value changed by over 0.2 eV or only one search found the ion.", "check_in_a_second_code": "Psi4 1.11 repeated ωB97M-V's single points for 56 small molecules drawn at random, from its own first guess and with no search for the electronic state. Of 99 adiabatic ionisation energies and affinities, 88 agree within 0.02 eV (about 0.2% of an ionisation energy, or 1% of an affinity), and 9 differ by over 0.1 eV. In 8 of those Psi4's total energies are the higher, as they would be if it stopped in a higher state. The median difference is 0.3 meV. ", "doubts": ["Some of these results are doubtful; see the notes after them."], "ionisation": {"vertical_ionisation_energy": {"eV": {"ωB97M-V": 7.96, "PBE0-D3(BJ)": 7.88, "r²SCAN-D4": 7.85, "B2GP-PLYP-D3(BJ)": 7.99, "CCSD(T)": 8.02}, "agreement": "They agree on its sign, and span 0.17 eV (2% of ωB97M-V's).", "of_which_eV": {"spin–orbit": -0.05}}, "adiabatic_ionisation_energy": {"eV": {"ωB97M-V": 7.9, "PBE0-D3(BJ)": 7.82, "r²SCAN-D4": 7.8, "B2GP-PLYP-D3(BJ)": 7.92, "CCSD(T)": 7.94}, "agreement": "They agree on its sign, and span 0.14 eV (2% of ωB97M-V's).", "of_which_eV": {"zero-point": 0.02, "spin–orbit": -0.04}}, "the_ion's_relaxation_from_the_neutral's_structure_in_ωB97M-V_eV": -0.09, "the_orbital_that_is_emptied_in_ωB97M-V": {"percent_on": {"Ir 5d": 97}, "rms_radius_Å": 1.1, "without_that_electron_it_is_a": "triplet"}}, "attachment": {"vertical_electron_affinity": {"eV": {"ωB97M-V": 0.78, "PBE0-D3(BJ)": 0.85, "r²SCAN-D4": 0.92, "B2GP-PLYP-D3(BJ)": 1.07, "CCSD(T)": 1.11}, "agreement": "They agree on its sign, and span 0.33 eV (42% of ωB97M-V's).", "of_which_eV": {"spin–orbit": -0.27}}, "adiabatic_electron_affinity": {"eV": {"ωB97M-V": 0.86, "PBE0-D3(BJ)": 0.92, "r²SCAN-D4": 1.0, "B2GP-PLYP-D3(BJ)": 1.13, "CCSD(T)": 1.18}, "agreement": "They agree on its sign, and span 0.32 eV (37% of ωB97M-V's).", "of_which_eV": {"zero-point": 0.06, "spin–orbit": -0.27}}, "anion's_vertical_detachment_energy": {"eV": {"ωB97M-V": 0.81, "PBE0-D3(BJ)": 0.87, "r²SCAN-D4": 0.94, "B2GP-PLYP-D3(BJ)": 1.09, "CCSD(T)": 1.14}, "agreement": "They agree on its sign, and span 0.33 eV (41% of ωB97M-V's).", "of_which_eV": {"spin–orbit": -0.27}}, "the_ion's_relaxation_from_the_neutral's_structure_in_ωB97M-V_eV": -0.02, "the_extra_electron's_orbital_in_the_relaxed_anion_in_ωB97M-V": {"percent_on": {"Ir 5d": 80, "Ir 6s": 15}, "rms_radius_Å": 1.4, "without_that_electron_it_is_a": "doublet"}}, "breaking": {"a_threshold_is": "The least energy that an electron has to bring, for two parts at rest in their lowest forms. An ion can appear later than that, since no barrier or rate of breaking is calculated, and attachment happens only at the molecule's resonances, which aren't calculated either. A negative threshold means that the step gives out energy. To break a bond into neutrals or an ion pair, an electron usually has to excite the molecule first, which can take several eV more than the energy given. Only the breaks that are listed were calculated, and another, such as one within a ligand or the loss of H2 or HX, may need less.", "breaks": [{"parts": [{"species": "IrMe", "name": "methyliridium", "spins": {"IrMe": "triplet", "IrMe⁺": "quartet", "IrMe⁻": "doublet"}, "in_ωB97M-V_eV": {"adiabatic ionisation energy": 8.3, "adiabatic electron affinity": 0.97}}, {"species": "CH3", "name": "methyl radical", "spins": {"CH3": "doublet", "CH3⁺": "singlet", "CH3⁻": "singlet"}, "in_ωB97M-V_eV": {"adiabatic ionisation energy": 9.74, "adiabatic electron affinity": 0.05}}], "thresholds": [{"bond dissociation energy at 0 K": "IrMe2 → IrMe + CH3", "eV": {"ωB97M-V": 2.61, "PBE0-D3(BJ)": 2.69, "r²SCAN-D4": 2.6, "B2GP-PLYP-D3(BJ)": 2.63, "CCSD(T)": 2.61}, "agreement": "They agree on its sign, and span 0.09 eV (3% of ωB97M-V's).", "of_which_eV": {"zero-point": -0.17, "spin–orbit": -0.13}}, {"dissociative ionisation": "e⁻ + IrMe2 → IrMe⁺ + CH3 + 2 e⁻", "eV": {"ωB97M-V": 10.9, "PBE0-D3(BJ)": 10.9, "r²SCAN-D4": 10.9, "B2GP-PLYP-D3(BJ)": 10.97, "CCSD(T)": 10.94}, "agreement": "They agree on its sign, and span 0.07 eV (1% of ωB97M-V's).", "of_which_eV": {"zero-point": -0.18, "spin–orbit": -0.13}, "dissociation_energy_of_IrMe2⁺_into_these_in_ωB97M-V_eV": 3.0}, {"dissociative ionisation": "e⁻ + IrMe2 → IrMe + CH3⁺ + 2 e⁻", "eV": {"ωB97M-V": 12.34, "PBE0-D3(BJ)": 12.68, "r²SCAN-D4": 12.76, "B2GP-PLYP-D3(BJ)": 12.41, "CCSD(T)": 12.41}, "agreement": "They agree on its sign, and span 0.42 eV (3% of ωB97M-V's).", "of_which_eV": {"zero-point": -0.13, "spin–orbit": -0.13}, "dissociation_energy_of_IrMe2⁺_into_these_in_ωB97M-V_eV": 4.44}, {"dissociative attachment": "e⁻ + IrMe2 → IrMe⁻ + CH3", "eV": {"ωB97M-V": 1.63, "PBE0-D3(BJ)": 1.61, "r²SCAN-D4": 1.51, "B2GP-PLYP-D3(BJ)": 1.6, "CCSD(T)": 1.39}, "agreement": "They agree on its sign, and span 0.24 eV (15% of ωB97M-V's).", "of_which_eV": {"zero-point": -0.21, "spin–orbit": 0.04}, "dissociation_energy_of_IrMe2⁻_into_these_in_ωB97M-V_eV": 2.49}, {"dissociative attachment": "e⁻ + IrMe2 → IrMe + CH3⁻", "eV": {"ωB97M-V": 2.55, "PBE0-D3(BJ)": 2.76, "r²SCAN-D4": 2.73, "B2GP-PLYP-D3(BJ)": 2.68, "CCSD(T)": 2.55}, "agreement": "They agree on its sign, and span 0.21 eV (8% of ωB97M-V's).", "of_which_eV": {"zero-point": -0.2, "spin–orbit": -0.13}, "dissociation_energy_of_IrMe2⁻_into_these_in_ωB97M-V_eV": 3.41}, {"ion pair": "e⁻ + IrMe2 → IrMe⁺ + CH3⁻ + e⁻", "eV": {"ωB97M-V": 10.85, "PBE0-D3(BJ)": 10.97, "r²SCAN-D4": 11.03, "B2GP-PLYP-D3(BJ)": 11.02, "CCSD(T)": 10.88}, "agreement": "They agree on its sign, and span 0.18 eV (2% of ωB97M-V's).", "of_which_eV": {"zero-point": -0.21, "spin–orbit": -0.13}}]}], "notes": ["In ωB97M-V the lowest dissociative ionisation here is e⁻ + IrMe2 → IrMe⁺ + CH3 + 2 e⁻, at 10.90 eV. It's the lowest in the other methods too.", "In ωB97M-V the lowest dissociative attachment here is e⁻ + IrMe2 → IrMe⁻ + CH3, at 1.63 eV. It's the lowest in the other methods too."]}, "structures": [{"species": "IrMe2", "spin": "doublet", "⟨S²⟩_in_ωB97M-V": 0.75, "spins_relaxed": ["doublet", "quartet"], "starts_relaxed": {"by the learned potential": 22, "by DFT": 2}, "in_ωB97X-D3(BJ)": {"parts": [{"part": "Ir", "count": 1, "Hirshfeld_charge_e": 0.16, "Hirshfeld_spin": 0.98}, {"part": "Me", "count": 2, "distances_Å": {"Ir–C": 1.982}, "Hirshfeld_charge_e": -0.08, "Hirshfeld_spin": 0.01}], "angles_degrees": {"C–Ir–C": [119]}, "zero_point_energy_eV": 1.934, "atoms_Å": "Ir 0.000 0.000 0.000; C 1.170 0.608 -1.480; H 1.842 1.430 -1.220; H 1.736 -0.189 -1.969; H 0.412 0.989 -2.197; C 0.839 -0.798 1.608; H -0.060 -1.023 2.220; H 1.374 -1.733 1.423; H 1.479 -0.115 2.172"}}, {"species": "IrMe2⁺", "spin": "triplet", "⟨S²⟩_in_ωB97M-V": 2.01, "spins_relaxed": ["singlet", "triplet", "quintet"], "electronic_energies_of_other_low_spins_over_this_one_eV": {"singlet": {"ωB97M-V": 0.23, "PBE0-D3(BJ)": 0.25, "r²SCAN-D4": 0.24, "B2GP-PLYP-D3(BJ)": 0.26, "note": "This is a mixture of spins (⟨S²⟩ is 0.96 in ωB97M-V), so the pure singlet's gap may differ much. It's probably about twice as large."}}, "starts_relaxed": {"by the learned potential": 36, "by DFT": 5}, "in_ωB97X-D3(BJ)": {"parts": [{"part": "Ir", "count": 1, "Hirshfeld_charge_e": 0.7, "Hirshfeld_spin": 1.9}, {"part": "Me", "count": 2, "distances_Å": {"Ir–C": 1.99}, "Hirshfeld_charge_e": 0.15, "Hirshfeld_spin": 0.05}], "angles_degrees": {"C–Ir–C": [107]}, "zero_point_energy_eV": 1.952, "atoms_Å": "Ir 0.000 0.000 0.000; C 1.333 0.562 -1.366; H 1.968 1.339 -0.930; H 1.917 -0.310 -1.672; H 0.755 0.961 -2.210; C 1.015 -0.764 1.532; H 0.267 -1.047 2.283; H 1.564 -1.641 1.179; H 1.690 0.002 1.925"}}, {"species": "IrMe2⁻", "spin": "singlet", "spins_relaxed": ["singlet", "triplet", "quintet"], "electronic_energies_of_other_low_spins_over_this_one_eV": {"triplet": {"ωB97M-V": 0.06, "PBE0-D3(BJ)": 0.32, "r²SCAN-D4": 0.42, "B2GP-PLYP-D3(BJ)": 0.48}}, "starts_relaxed": {"by the learned potential": 32, "by DFT": 5}, "in_ωB97X-D3(BJ)": {"parts": [{"part": "Ir", "count": 1, "Hirshfeld_charge_e": -0.41}, {"part": "Me", "count": 2, "distances_Å": {"Ir–C": 1.973}, "Hirshfeld_charge_e": -0.3}], "angles_degrees": {"C–Ir–C": [121]}, "zero_point_energy_eV": 1.878, "atoms_Å": "Ir 0.000 0.000 0.000; C 1.132 0.624 -1.490; H 1.796 1.469 -1.252; H 1.706 -0.164 -2.003; H 0.366 0.998 -2.213; C 0.800 -0.795 1.619; H -0.107 -1.020 2.231; H 1.329 -1.747 1.458; H 1.433 -0.116 2.211"}}], "notes_on_the_results": {"doubts": ["The triplet of IrMe2⁻ lies too close to its singlet to be sure of its spin.", "In the reference determinant of B2GP-PLYP-D3(BJ), IrMe⁻ is a mixture of spins (⟨S²⟩ is 0.98, against 0.75 for a pure doublet), which makes B2GP-PLYP-D3(BJ) less sure."]}, "run_times": ["search over shapes, conformers and spins, with the learned potential OrbMol-v2, 2 runs (5 to 9 atoms): 16 to 29 s each on 4 vCPUs (AMD EPYC).", "ωB97X-D3(BJ) relaxations of a neutral species, with its vibrations, and its single points in four functionals and with spin–orbit coupling, and its ions at that structure, its Hartree–Fock orbitals and its dipole in small fields, in PySCF, 3 runs (4 to 9 atoms): 35 to 980 s each on 4 vCPUs (AMD EPYC).", "CCSD(T) in a quadruple-zeta basis, in PySCF, 9 runs (5 to 9 atoms): 128 to 541 s each on 8 vCPUs (AMD EPYC, Intel Xeon).", "search over the ions' shapes, conformers and spins, with the learned potential OrbMol-v2, 3 runs (4 to 9 atoms): 20 to 44 s each on 4 vCPUs (AMD EPYC).", "ωB97X-D3(BJ) relaxations of a cation, with its vibrations, and its single points in four functionals and with spin–orbit coupling, in PySCF, 3 runs (4 to 9 atoms): 17 to 773 s each on 4 vCPUs (AMD EPYC).", "ωB97X-D3(BJ) relaxations of an anion, with its vibrations, and its single points in four functionals and with spin–orbit coupling, in PySCF, 3 runs (4 to 9 atoms): 29 to 928 s each on 4 vCPUs (AMD EPYC).", "CCSD(T) in a quadruple-zeta basis, in PySCF, 3 runs (4 atoms): 9 to 14 s each on 4 vCPUs (AMD EPYC)."]}